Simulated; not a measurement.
{"formula": "TlReO2F4", "space_group": "P-42_1m", "property": "band gap", "method": {"name": "HSE06, without phonons or spin–orbit coupling, but for the values that name the coupling", "program": "dft", "known_error": "In our tests on 25 oxides of early transition metals to which it gave 2 to 4 eV, HSE06 missed the measured gap, mostly an edge of absorption, by 0.4 eV on average, and was usually too wide."}, "notes": ["HSE06's band edges were sought on its k-mesh, at points where the ground state's bands lie at or near their edges, and where its own levels pointed to a narrower gap. So a place that symmetry doesn't fix is usually taken from those bands, and is only rough.", "The change that spin–orbit coupling makes to the gap is from HSE06 made self-consistent with it.", "In our tests on five halides of Tl or Pb, HSE06's gap with the coupling was 0.4 to 1.0 eV narrower than the measured one.", "Coordinates of k are in the reciprocal axes of the conventional cell."], "structure": {"cell": {"a": 5.24, "c": 10.127}, "sites": [["Tl", "2c", 0, 0.5, 0.0903], ["Re", "2c", 0, 0.5, 0.6778], ["O", "4e", 0.1786, 0.6786, 0.5752], ["F", "4e", 0.1664, 0.6664, 0.8358], ["F", "4e", 0.251, 0.751, 0.2896]], "relaxed_in": "r²SCAN+rVV10", "starting_structure": "a guess, made by putting other elements into another crystal's structure, and relaxing or resizing it with learned potentials"}, "values": {"band_gap_eV": 3.8, "gap_type": "indirect", "valence_top_at": "near k = (0.28, 0, 0.46)", "conduction_bottom_at": "M", "least_direct_gap_eV": 3.89, "least_direct_gap_at": "near k = (0.28, 0, 0.46)", "band_gap_with_spin_orbit_eV": 3.7, "least_direct_gap_with_spin_orbit_eV": 3.73}, "ground_state": {"method": "r²SCAN+rVV10", "program": "dft", "energy_above_hull_meV_per_atom": 23, "band_gap_eV": 2.99, "band_gap_with_spin_orbit_eV": 2.89, "magnetic_order": "none"}, "run_times": {"this_property": ["HSE06 single point with band energies, 2 runs (16 atoms): 15 s (18 k-points, bands at 3 k-points) and 38 s (75 k-points, bands at 7 k-points) on 16 vCPUs (AMD EPYC).", "HSE06+SOC single point with band energies (16 atoms, 18 k-points, bands at 3 k-points): 1.7 min on 16 vCPUs (AMD EPYC).", "Together these used 41 vCPU-minutes."]}}